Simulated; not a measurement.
{"series": "The residual resistivity of Al3Zr (L12) with defects, about 6 for each 100 of all the crystal's sites", "what_changes": "the defect", "about": "These values are gathered from the members' own records, and the series may have further members that aren't given here. A pair of members is compared in the methods that have both. The methods disagree on it if two put it in opposite orders, each by more than any stated margin, and it's otherwise too close to tell if one is within that margin. Signs are counted likewise. A percentage is null where the mean size is within the margin. Agreement between methods doesn't show that they're right.", "quantities": [{"quantity": "the residual resistivity, in µΩ·cm", "methods_and_checks": ["The Kubo–Greenwood formula on plane-wave DFT in VASP, with our own extrapolation from an added scattering rate η to none, in three random supercells of about 200 sites, with their atoms at rest after relaxations by a learned potential and then PBEsol. The cells' scatter leaves a value unsure by several per cent or more, in all the methods alike, so close members' order is unsure. We didn't calculate whether a crystal would hold so much disorder. We compared about 680 of our results with about 3 defects for each 100 sites, in PBEsol, with the dilute limit by another method and program, which they needn't match exactly. In hosts with ample carriers, about 530 defects with no spin gave a median of 0.99 times that limit, with four fifths between 0.78 and 1.22 times, and all between 0.3 and 2.5. Another 70 weak scatterers, whose limit is under 5 µΩ·cm, gave 0.8 to 2.3 times, and 34 that were run with spin 0.2 to 1.9. In semimetals and other hosts with few carriers, 46 gave 0.1 to 3.3 times. That leaves out the cases that we call unresolved and ten whose guests lay in another place, and no larger amount was compared. The functionals share these errors, so their spread is no bound on them. This method narrowly passed its lab check on crystals. r²SCAN (or PBEsol, for three with moments) was off by a factor of 1.32 on average, where our limit for passing is 1.35, against the measured residual resistivities of 21 crystals with 2 to 26% of vacancies or solutes. It gave 0.6 to 1.3 times the measured value, but 3.5 times for one nitride whose perfect crystal is unstable. It put in the right order all ten pairs that differ only in amount, and whose measured values differ by over 20%. None had interstitials or exchanged atoms, and none was of NiAl, TiN, Ru, Mo, Rh or Ir."], "members": [{"member": "Al on sites of Zr", "r²SCAN": 61.2, "PBEsol": 60.0, "LDA": 60.2}, {"member": "Zr on sites of Al", "r²SCAN": 101.0, "PBEsol": 99.9, "LDA": 100.0}, {"member": "vacancies on sites of Al", "r²SCAN": 36.0, "PBEsol": 35.3, "LDA": 35.1}, {"member": "vacancies on sites of Zr", "r²SCAN": 86.7, "PBEsol": 85.0, "LDA": 84.9}], "agreement": {"margin": 2.0, "all methods": {"on_each_member's_sign": {"agree": 4, "disagree": 0}, "on_each_pair's_order": {"agree": 6, "disagree": 0}}, "PBEsol against r²SCAN": {"on_each_member's_sign": {"agree": 4, "disagree": 0}, "on_each_pair's_order": {"agree": 6, "disagree": 0}, "mean_difference": -1.18, "mean_absolute_difference_as_percent_of_the_mean_size": 1.6, "mean_absolute_difference_in_changes_between_members_as_percent_of_their_mean_size": 1.4}, "LDA against r²SCAN": {"on_each_member's_sign": {"agree": 4, "disagree": 0}, "on_each_pair's_order": {"agree": 6, "disagree": 0}, "mean_difference": -1.17, "mean_absolute_difference_as_percent_of_the_mean_size": 1.6, "mean_absolute_difference_in_changes_between_members_as_percent_of_their_mean_size": 1.2}}}]}